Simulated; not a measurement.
{"formula": "Li2Sr4Si4ON8", "space_group": "P4/mnc", "property": "electric field gradients and quadrupole couplings", "method": {"name": "r²SCAN", "program": "dft", "known_error": "In our tests on 74 crystals, 83 quadrupole couplings of various elements lay typically 10% from the measured ones, and within 25% four times in five, though small ones can be far off."}, "notes": ["The gradients are for atoms at rest. Vzz is the tensor's principal value of largest size. A coupling is the size of eQVzz/h, for the isotope's tabulated quadrupole moment Q (Stone, IAEA, INDC(NDS)-0833, 2021). A site's number counts its element's sites in the structure's order.", "The remaining notes are on the crystal's structure and ground state.", "The gap in r²SCAN is typically 20 to 30% too narrow, by our tests."], "structure": {"cell": {"a": 9.322, "c": 5.567}, "sites": [["Li", "4e", 0, 0, 0.3171], ["Sr", "8h", 0.0551, 0.2654, 0], ["Si", "8h", 0.2697, 0.6207, 0], ["O", "2a", 0, 0, 0], ["N", "8g", 0.1751, 0.6751, 0.25], ["N", "8h", 0.296, 0.4377, 0]], "relaxed_in": "r²SCAN", "starting_structure": "a calculated one from the Open Quantum Materials Database"}, "values": {"sites": {"Li": {"Vzz_1e21_V_per_m2": -0.131, "asymmetry": 0.0, "isotope": "7Li", "quadrupole_coupling_size_MHz": 0.127, "highest_NQR_line_MHz": 0.063}, "Sr": {"Vzz_1e21_V_per_m2": -5.25, "asymmetry": 0.73, "isotope": "87Sr", "quadrupole_coupling_size_MHz": 38.7, "highest_NQR_line_MHz": 6.16}, "Si": {"Vzz_1e21_V_per_m2": 1.37, "asymmetry": 0.62}, "O": {"Vzz_1e21_V_per_m2": -1.76, "asymmetry": 0.0, "isotope": "17O", "quadrupole_coupling_size_MHz": 1.09, "highest_NQR_line_MHz": 0.326}, "N1": {"Vzz_1e21_V_per_m2": 2.36, "asymmetry": 0.57, "Vzz_axis": "towards a neighbouring Si", "isotope": "14N", "quadrupole_coupling_size_MHz": 1.17, "highest_NQR_line_MHz": 1.04}, "N2": {"Vzz_1e21_V_per_m2": 2.37, "asymmetry": 0.04, "Vzz_axis": "at right angles to c (towards a neighbouring Si)", "isotope": "14N", "quadrupole_coupling_size_MHz": 1.17, "highest_NQR_line_MHz": 0.89}}}, "ground_state": {"method": "r²SCAN", "program": "dft", "energy_above_hull_meV_per_atom": 0, "magnetic_order": "none"}, "notes_on_the_results": {"notes": ["By Löwdin's projections, N1's p orbital along the axis of Vzz holds 1.42 electrons, and the two across it 1.57 each on average; N2's p orbital along the axis of Vzz holds 1.42 electrons, and the two across it 1.60 each on average. These counts move charge from anions to cations, so they compare only between sites with like neighbours, and to about 0.03 electron. In our tests an imbalance of under 0.2 electron followed the gradient poorly."]}, "run_times": {"this_property": ["r²SCAN single point with electric field gradients (38 atoms, 80 k-points): 12 s on 16 vCPUs (Intel Xeon).", "r²SCAN single point (38 atoms, 80 k-points): 38 s on 16 vCPUs (Intel Xeon).", "Together these used 13 vCPU-minutes."]}}